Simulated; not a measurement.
{"formula": "La5Al2Sn", "space_group": "I4/mcm", "property": "relaxed structure and formation energy", "method": {"name": "r²SCAN", "program": "dft", "known_error": "On alloys and other crystals with few anions or none in our tests, it missed measured formation enthalpies by 0.05 eV per atom and volumes by 1.5% on average. Its competing phases and elements may have used any of our builds. Put on one zero, their energies agreed within 0.13 meV per atom in nine of ten, but about one magnetic run in fifty ended in another state."}, "notes": ["A learned potential took the relaxation's first steps, and DFT finished it. No distortion of lower symmetry was looked for, except any that an order of spins or orbitals brings, so the crystal may be unstable against one.", "The values with spin–orbit coupling rest on a further run, with no atom moved and the spins started along c. All the others leave it out.", "The hull is built from a list of measured and predicted phases of these elements, in the same method. Most of those were relaxed by a learned potential and then loosely by DFT, which in a few left the potential's cell as it was.", "The states at the Fermi level are averaged over about 0.1 eV.", "A label such as La1 counts that element's sites, in the structure's order.", "The formation energy is relative to double hcp La, fcc Al and grey Sn.", "Our list of phases has no other structure of this formula, so none was compared.", "r²SCAN puts grey tin, the reference for Sn, about 0.1 eV per atom too far below white tin, the metal (against the real difference in Mehl et al., arXiv:2010.07168). So a metal's formation energy can be about 0.1 eV too high for each Sn atom, as our fit to measured intermetallics also finds, with a wide scatter. That changes its energy above the hull only where elemental Sn is a competing phase.", "r²SCAN can give a metal moments that are too large, or that the real one lacks, and can choose the wrong order."], "values": {"formation_energy_eV_per_atom": -0.514, "energy_above_hull_meV_per_atom": 5, "cohesive_energy_eV_per_atom": 4.28, "band_gap_eV": 0.0, "states_at_fermi_level_per_eV_per_atom": 0.75, "unenhanced_sommerfeld_coefficient_mJ_per_K2_per_mol_of_atoms": 1.78, "density_g_per_cm3": 5.63, "volume_Å3_per_atom": 31.96, "magnetic_order": "ferromagnetic", "kind_of_order_is_decided_in_this_method": true, "net_moment_μB_per_formula_unit": 0.15, "formation_energy_with_spin_orbit_eV_per_atom": -0.516, "band_gap_with_spin_orbit_eV": 0.0, "states_at_fermi_level_with_spin_orbit_per_eV_per_atom": 0.76, "dimensions_of_bonding": 3, "is_polar": false, "nearest_neighbours_Å": {"Al–Al": 2.8, "La–Al": 3.26, "La–Sn": 3.47}, "neighbours": {"La1": "4 Al at 3.43 Å, 2 Sn at 3.50 Å and 8 La at 3.79 Å", "La2": "3 Al (2 at 3.26 and 1 at 3.29 Å), 7 La at 3.39 to 4.18 Å and 2 Sn at 3.47 Å", "Al": "1 Al at 2.80 Å and 8 La (4 at 3.26, 2 at 3.29 and 2 at 3.43 Å)", "Sn": "10 La (8 at 3.47 and 2 at 3.50 Å)"}, "lowest_mixture_of_other_formulas": [{"formula": "La3Al", "space_group": "P6_3/mmc", "share_of_atoms": 0.333, "formation_energy_eV_per_atom": -0.259, "structure_is_from": "the Materials Project"}, {"formula": "LaAl", "space_group": "Cmcm", "share_of_atoms": 0.333, "formation_energy_eV_per_atom": -0.466, "structure_is_from": "the Materials Project"}, {"formula": "La5Sn3", "space_group": "P6_3/mcm", "share_of_atoms": 0.333, "formation_energy_eV_per_atom": -0.832, "structure_is_from": "the Materials Project"}], "energy_above_that_mixture_meV_per_atom": 5}, "structure": {"cell": {"a": 8.549, "c": 13.993}, "sites": [["La", "4c", 0, 0, 0], ["La", "16l", 0.1729, 0.6729, 0.1487], ["Al", "8h", 0.3842, 0.8842, 0], ["Sn", "4a", 0, 0, 0.25]], "relaxed_in": "r²SCAN", "before_relaxation": {"source": "a calculated one from the Alexandria database", "space_group": "I4/mcm", "cell": {"a": 8.547, "c": 13.751}, "sites": [["La", "4c", 0, 0, 0], ["La", "16l", 0.1737, 0.6737, 0.1496], ["Al", "8h", 0.3836, 0.8836, 0], ["Sn", "4a", 0, 0, 0.25]]}}, "notes_on_the_results": {"notes": ["The relaxed crystal is itself among the listed phases, one from Alexandria."]}, "run_times": {"relaxation_and_ground_state": ["The learned potential PET-MAD, first guess at the structure, which DFT may not use (16 atoms): 9 s on 4 vCPUs (AMD EPYC).", "r²SCAN single point, 2 runs (16 atoms): 22 s (5×5×5 k-mesh, light settings) and 38 s (3×3×3 k-mesh, spin-polarised) on 4 vCPUs (AMD EPYC).", "r²SCAN single point, 10 runs: from 10 s (16 atoms, 200 k-points) to 4.1 min (32 atoms, 64 k-points, spin-polarised, light settings) on 16 vCPUs (AMD EPYC), summing to 10 min.", "r²SCAN relaxation, 2 runs (16 atoms, 75 k-points): 17 s (6 steps) and 51 s (spin-polarised, 7 steps) on 16 vCPUs (AMD EPYC).", "r²SCAN single point with band energies (16 atoms, 200 k-points, bands at 61 k-points, spin-polarised): 57 s on 16 vCPUs (AMD EPYC).", "r²SCAN single point with density of states (16 atoms, 75 k-points, 600-point k-mesh for the density of states, spin-polarised): 43 s on 16 vCPUs (AMD EPYC).", "r²SCAN+SOC single point with density of states (16 atoms, 75 k-points, 600-point k-mesh for the density of states): 3.1 min on 16 vCPUs (AMD EPYC).", "Together these used 4.4 vCPU-hours."]}}